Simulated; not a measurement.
{"formula": "TiTa6Ru2", "space_group": "C2/m", "property": "electric field gradients and quadrupole couplings", "method": {"name": "r²SCAN", "program": "dft", "known_error": "In our tests on 74 crystals, 83 quadrupole couplings of various elements lay typically 10% from the measured ones, and within 25% four times in five, though small ones can be far off."}, "notes": ["The gradients are for atoms at rest. Vzz is the tensor's principal value of largest size. A coupling is the size of eQVzz/h, for the isotope's tabulated quadrupole moment Q (Stone, IAEA, INDC(NDS)-0833, 2021). A site's number counts its element's sites in the structure's order.", "Spin–orbit coupling is left out, which can move the gradients at and beside Ta. In our tests it moved some heavy elements' by next to nothing, and Bi's in Bi₂Se₃ by over half."], "caution": "Some of these results are doubtful; see the notes after them.", "values": {"sites": {"Ti": {"Vzz_1e21_V_per_m2": 0.86, "asymmetry": 0.28, "Vzz_axis": "along b", "isotope": "49Ti", "quadrupole_coupling_size_MHz": 5.16, "highest_NQR_line_MHz": 1.1}, "Ta1": {"Vzz_1e21_V_per_m2": 6.79, "asymmetry": 0.71, "isotope": "181Ta", "quadrupole_coupling_size_MHz": 521, "highest_NQR_line_MHz": 106}, "Ta2": {"Vzz_1e21_V_per_m2": -9.21, "asymmetry": 0.34, "isotope": "181Ta", "quadrupole_coupling_size_MHz": 706, "highest_NQR_line_MHz": 149}, "Ta3": {"Vzz_1e21_V_per_m2": 6.45, "asymmetry": 0.19, "isotope": "181Ta", "quadrupole_coupling_size_MHz": 495, "highest_NQR_line_MHz": 106}, "Ru": {"Vzz_1e21_V_per_m2": 6.0, "asymmetry": 0.17, "isotope": "101Ru", "quadrupole_coupling_size_MHz": 66.8, "highest_NQR_line_MHz": 19.9}}}, "structure": {"cell": {"a": 10.32, "b": 3.181, "c": 9.733, "beta": 109.72}, "sites": [["Ti", "2a", 0, 0, 0], ["Ta", "4i", 0.0034, 0, 0.3286], ["Ta", "4i", 0.3266, 0, 0.1116], ["Ta", "4i", 0.3297, 0, 0.4372], ["Ru", "4i", 0.3376, 0, 0.7824]], "relaxed_in": "r²SCAN", "starting_structure": "a calculated one from the Alexandria database"}, "ground_state": {"method": "r²SCAN", "program": "dft", "energy_above_hull_meV_per_atom": 41, "magnetic_order": "none"}, "notes_on_the_results": {"notes": ["At Ta1, Ta2, Ta3 and Ru, a coarser mesh of k-points may change the gradient by up to a quarter, or by 0.04 × 10²¹ V/m² where it is small."]}, "run_times": {"this_property": ["r²SCAN single point with electric field gradients, 2 runs (9 atoms): 23 s (1,458 k-points) and 34 s (3,024 k-points) on 16 vCPUs (AMD EPYC)."]}}